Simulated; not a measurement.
{"formula": "RbAuI2Cl2", "space_group": "P2_1/c", "property": "relaxed structure and formation energy", "method": {"name": "r²SCAN+rVV10", "program": "dft"}, "notes": ["A learned potential took the relaxation's first steps, and DFT finished it. No distortion of lower symmetry was looked for, except any that an order of spins or orbitals brings, so the crystal may be unstable against one.", "The values with spin–orbit coupling rest on a further run, with no atom moved. All the others leave it out.", "The hull is built from a list of measured and predicted phases of these elements, in the same method. Most of those were relaxed by a learned potential and then loosely by DFT, which in a few left the potential's cell as it was.", "In our tests the cohesive energies of 22 transition metals missed by 0.4 eV per atom on average, and a compound carries its elements' errors in proportion.", "The formation energy is relative to bcc Rb, fcc Au, solid I₂ and Cl₂ molecules.", "Our list of phases has no other structure of this formula, so none was compared.", "In our tests on compounds of Rh, Ir, Pd, Pt or Au with oxygen or a halogen, the gap in r²SCAN+rVV10 was typically 30 to 50% narrower than HSE06's, which may itself be too wide."], "values": {"formation_energy_eV_per_atom": -0.849, "energy_above_hull_meV_per_atom": 74, "cohesive_energy_eV_per_atom": 2.54, "band_gap_eV": 1.27, "gap_is_direct": false, "least_direct_gap_eV": 1.46, "density_g_per_cm3": 4.37, "volume_Å3_per_atom": 38.48, "magnetic_order": "none", "formation_energy_with_spin_orbit_eV_per_atom": -0.851, "band_gap_with_spin_orbit_eV": 1.23, "least_direct_gap_with_spin_orbit_eV": 1.36, "dimensions_of_bonding": 3, "is_polar": false, "nearest_neighbours_Å": {"Au–Cl": 2.31, "Au–I": 2.64, "Rb–Cl": 3.36}, "neighbours": {"Rb": "2 Cl at 3.36 Å (180° apart) and 6 I (2 at 3.72, 2 at 3.77 and 2 at 3.81 Å)", "Au": "2 Cl at 2.31 Å (180° apart) and 2 I at 2.64 Å [AuCl₂I₂ square]", "I": "1 Au at 2.64 Å and 3 Rb (1 at 3.72, 1 at 3.77 and 1 at 3.81 Å)", "Cl": "1 Au at 2.31 Å and 1 Rb at 3.36 Å"}, "lowest_mixture_of_other_formulas": [{"formula": "AuI3", "space_group": "P2_1/c", "share_of_atoms": 0.444, "formation_energy_eV_per_atom": -0.049, "structure_is_by_analogy": true}, {"formula": "RbAuCl4", "space_group": "C2/c", "share_of_atoms": 0.333, "formation_energy_eV_per_atom": -1.184, "structure_is_from": "the Materials Project"}, {"formula": "RbCl", "space_group": "Pm-3m", "share_of_atoms": 0.222, "formation_energy_eV_per_atom": -2.282, "structure_is_from": "the Materials Project"}], "energy_above_that_mixture_meV_per_atom": 74}, "structure": {"cell": {"a": 8.376, "b": 6.583, "c": 10.561, "beta": 127.53}, "sites": [["Rb", "2a", 0, 0, 0], ["Au", "2d", 0.5, 0, 0.5], ["I", "4e", 0.1294, 0.0082, 0.4101], ["Cl", "4e", 0.4084, 0.743, 0.8086]], "relaxed_in": "r²SCAN+rVV10", "before_relaxation": {"source": "a calculated one, made by putting other elements into a structure from the Materials Project or the Crystallography Open Database and relaxing it with the learned potential PET-OMat", "space_group": "P2_1/c", "cell": {"a": 8.584, "b": 6.896, "c": 11.254, "beta": 127.54}, "sites": [["Rb", "2a", 0, 0, 0], ["Au", "2d", 0.5, 0, 0.5], ["I", "4e", 0.1357, 0.0071, 0.4173], ["Cl", "4e", 0.3996, 0.712, 0.8053]]}}, "notes_on_the_results": {"notes": ["The RbCl in the mixture lies 5 meV per atom below its usual form, which is in space group Fm-3m (COD 9009736).", "No moments survive from a start with parallel spins.", "The band gap is indirect, from a point near k = (0.5, 0.47, 0) to a point near k = (0.12, 0, 0.4). The least direct gap lies at a point near k = (0, 0.27, 0). Here k is in the reciprocal axes of the conventional cell."], "on_the_method": {"known_error": "On compounds with a large volume per atom in our tests, it missed measured formation enthalpies by 0.06 eV per atom and volumes by 1.7% on average. Its competing phases and elements may have used any of our builds. Put on one zero, their energies agreed within 0.13 meV per atom in nine of ten, but about one magnetic run in fifty ended in another state."}}, "run_times": {"relaxation_and_ground_state": ["The learned potential PET-MAD, first guess at the structure, which DFT may not use (12 atoms): 9 s on 4 vCPUs (AMD EPYC).", "r²SCAN+rVV10 single point, 2 runs (12 atoms): 17 s (18 k-points) and 30 s (24 k-points, spin-polarised) on 4 vCPUs (Intel Xeon).", "r²SCAN+rVV10 relaxation, 2 runs (12 atoms): 17 s (90 k-points, 2 steps) and 24 s (24 k-points, 8 steps) on 16 vCPUs (Intel Xeon).", "r²SCAN+rVV10 single point with band energies, 3 runs (12 atoms, 24 k-points): from 15 s (bands at 34 k-points) to 18 s (bands at 39 k-points) on 16 vCPUs (Intel Xeon), summing to 50 s.", "r²SCAN+rVV10 single point with band energies (12 atoms, 24 k-points, bands at 13 k-points): 20 s on 4 vCPUs (Intel Xeon).", "r²SCAN+rVV10+SOC single point with band energies (12 atoms, 18 k-points, bands at 15 k-points): 29 s on 16 vCPUs (Intel Xeon).", "Together these used 37 vCPU-minutes."]}}